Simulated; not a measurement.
{"formula": "La5Ir2Zn5", "space_group": "C2/m", "property": "Bader charges", "method": {"name": "r²SCAN, with Bader's analysis of the density", "program": "our DFT code", "known_error": "In our tests on over 100 crystals, our DFT code's and VASP's mean charges of an element differed by 0.01 e in the median, and by about 0.3 e at most, in perchlorates, where our DFT code's match a calculation with all the electrons."}, "notes": ["Sites are numbered by element in the order of the structure's list, and are given only where an element's atoms differ by 0.05 e or more.", "A Bader charge is not an oxidation state: in a salt it's usually smaller, and in an alloy it also counts how the atoms share the space.", "Our own script averages the atoms' charges, and gives any maximum of the density on a bond between two like atoms of a non-metal or metalloid to those atoms.", "Electrons between the atoms, as in an electride, count as an atom's unless the density has a maximum there.", "The values leave out spin–orbit coupling."], "structure": {"cell": {"a": 15.985, "b": 4.397, "c": 11.428, "beta": 131.94}, "sites": [["La", "2a", 0, 0, 0], ["La", "4i", 0.2957, 0, 0.4132], ["La", "4i", 0.3839, 0, 0.19], ["Ir", "4i", 0.3917, 0, 0.7341], ["Zn", "2c", 0, 0, 0.5], ["Zn", "4i", 0.0593, 0, 0.3269], ["Zn", "4i", 0.2895, 0, 0.8424]], "relaxed_in": "r²SCAN", "starting_structure": "a calculated one from the Alexandria database"}, "values": {"mean_charges_e": {"La": 1.31, "Ir": -1.68, "Zn": -0.64}, "charges_of_unlike_sites_e": {"La1": 1.45, "La2": 1.31, "La3": 1.25, "Zn1": -0.83, "Zn2": -0.34, "Zn3": -0.85}, "mean_basin_volumes_Å3": {"La": 24.8, "Ir": 27.5, "Zn": 24.0}}, "ground_state": {"method": "r²SCAN", "program": "our DFT code", "energy_above_hull_meV_per_atom": 61, "magnetic_order": "none"}, "run_times": {"this_property": ["Our DFT code, r²SCAN single point with Bader charges (12 atoms, 375 k-points): 27 s on 16 vCPUs (AMD EPYC)."]}}